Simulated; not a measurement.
{"formula": "RhPtZn", "space_group": "Pm", "property": "optical response and colour of a metal", "method": {"name": "r²SCAN", "program": "dft", "known_error": "In our tests on 21 metals, its reflectance near 633 nm missed the measured one by 4 percentage points in the median, but by 19 to 28 in copper, TiN and AuAl₂, and in an earlier test by 38 in VN."}, "notes": ["The spectrum is that of independent particles, without local fields or spin–orbit coupling. The free electrons' damping isn't calculated, but taken as 0.1 eV. The transitions between bands are smeared by 0.1 eV, and their lifetimes, which would smooth peaks and dips, are left out.", "A reflectance is a flat surface's at normal incidence, and the colour is that of its mirror reflection in daylight. They and ε are means over polarisations. The film is free-standing and has that mean ε, and the sunlight is AM1.5G. The sphere is far smaller than the wavelength, and a value for a range is a mean over photon energy.", "The lowest plasmon is taken as the first energy at which ε₁ rises through zero with an ε₂ under 2, or under 5 if that zero is sharp."], "values": {"unscreened_plasma_energy_of_free_electrons_eV": 5.77, "least_unscreened_plasma_energy_over_polarisations_eV": 4.61, "polarisation_of_plasmon_and_onset": "in the direction in which the crystal conducts best", "lowest_plasmon_eV": null, "interband_onset_eV": null, "reflectance_percent": {"450 nm": 59, "550 nm": 66, "633 nm": 70, "650 nm": 71}, "permittivity_at_633_nm": {"ε1": -15, "ε2": 21}, "interband_ε2": {"0.5 eV": 111, "0.75 eV": 63, "1 eV": 45, "1.25 eV": 41, "1.5 eV": 34, "2 eV": 20, "3 eV": 13, "5 eV": 5.8}, "plasmonic_quality_−ε1/ε2_at_633_nm": 0.7, "colour_CIELAB": {"L*": 85, "a*": 1, "b*": 6, "C*": 6}, "sunlight_absorbed_by_an_opaque_piece_percent": 29, "daylight_through_a_10_nm_film_percent": 22, "width_of_hyperbolic_range_eV": 0.0, "absorption_of_a_small_sphere_in_water_um2_per_um3": {"400 to 700 nm": 15, "700 to 1350 nm": 3.0}, "mean_interband_ε2_from_800_to_2500_nm": 54}, "structure": {"cell": {"a": 4.604, "b": 2.771, "c": 6.686, "beta": 98.66}, "sites": [["Rh", "1a", 0, 0, 0], ["Rh", "1b", 0.2242, 0.5, 0.331], ["Pt", "1a", 0.4638, 0, 0.681], ["Pt", "1a", 0.727, 0, 0.335], ["Zn", "1b", 0.5004, 0.5, 0.0111], ["Zn", "1b", 0.9626, 0.5, 0.665]], "relaxed_in": "r²SCAN", "starting_structure": "a calculated one from the Alexandria database"}, "ground_state": {"method": "r²SCAN", "program": "dft", "energy_above_hull_meV_per_atom": 63, "magnetic_order": "none"}, "notes_on_the_results": {"notes": ["The free electrons' plasma energy is 5.77 eV (6.6 along b, 5.9 at 21° from a and 4.6 at 30° from c). The plasmon is given for light polarised in the direction in which the crystal conducts best. That polarisation's ε₁ first rises through zero at 5.41 eV, but with an ε₂ of 5.1 that is too damped to count as a plasmon. That polarisation has no plasmon up to 24 eV.", "For light polarised in the direction in which the crystal conducts best, the ε₂ of the transitions between bands is already over 1 at 0.3 eV, the lowest energy that is looked at, so no onset is given.", "At 633 nm, depending on the polarisation, the reflectance runs from 69 to 72%, a contrast of 3 points.", "The absorption of a small sphere of it in water has no strong, clear peak between 0.5 and 5 eV, but rises to 83 μm² per μm³ by 5 eV. The sphere's plasmon needs ε₁ near −3.5 and a small ε₂.", "From 5.41 eV to 6.34 eV, ε₁ is negative for one polarisation and positive for another. But to count as hyperbolic it has to be larger in size than ε₂ in both, and no such range is 0.05 eV wide. Within that stretch it comes nearest at 5.92 eV, where ε is −1.1 + 5.1i at 21° from a and 1.3 + 5.9i along b."]}, "run_times": {"this_property": ["r²SCAN single point with independent-particle optics (6 atoms, 700 k-points, 350-point k-mesh for the optics, 96 bands, k·p interpolation between the k-points): 52 s on 4 vCPUs (AMD EPYC)."]}}